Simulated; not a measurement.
{"formula": "Ir12In2Si7", "space_group": "P-6", "property": "plasma frequency and Fermi velocity", "method": {"name": "r²SCAN", "program": "The DFT code and BoltzTraP2 26.3.1", "known_error": "In our tests on 28 metals, its plasma frequencies missed the measured ones by 13% in the median and were mostly too high, most of all in the magnets Fe and FeSn, at 1.7 and 2.6 times the measured."}, "notes": ["BoltzTraP2 interpolated the bands from 234 irreducible k-points. The sums over the Fermi surface are at 300 K, without spin–orbit coupling. The plasma frequency is Drude's, unscreened. All electrons are taken to have one mean free path λ, which isn't calculated. Correlations that make electrons heavier are left out."], "values": {"plasma_frequency_eV": 1.5, "rms_fermi_velocity_1e5_m_per_s": 1.9, "resistivity_times_mean_free_path_1e-16_ohm_m2": 46.5, "lowest_plasma_frequency_eV": 1.41, "highest_plasma_frequency_eV": 1.54, "resistivity_times_mean_free_path_along_best_axis_1e-16_ohm_m2": 45.2, "resistivity_times_mean_free_path_along_worst_axis_1e-16_ohm_m2": 49.4}, "structure": {"cell": {"a": 9.798, "c": 3.725}, "sites": [["Ir", "3j", 0.1208, 0.4116, 0], ["Ir", "3j", 0.3987, 0.2102, 0], ["Ir", "3k", 0.0444, 0.7846, 0.5], ["Ir", "3k", 0.5315, 0.0858, 0.5], ["In", "1a", 0, 0, 0], ["In", "1d", "1/3", "2/3", 0.5], ["Si", "1e", "2/3", "1/3", 0], ["Si", "3j", 0.0657, 0.6241, 0], ["Si", "3k", 0.2644, 0.0377, 0.5]], "relaxed_in": "r²SCAN", "starting_structure": "a calculated one from the Alexandria database"}, "ground_state": {"method": "r²SCAN", "program": "dft", "energy_above_hull_meV_per_atom": 83, "magnetic_order": "none"}, "notes_on_the_results": {"notes": ["The plasma frequency is 1.54 eV in the ab plane and 1.41 along c, with a root mean square of 1.50. On their own k-mesh, these sums have 0.35 states per eV and atom at the Fermi level.", "The resistivity times λ is 45.2 × 10⁻¹⁶ Ω m² in the ab plane and 49.4 along c, with a harmonic mean of 46.5."]}, "run_times": {"this_property": ["r²SCAN single point with band energies, 5 runs (21 atoms, 176 k-points): from 18 s (bands at 35 k-points) to 2.2 min (bands at 320 k-points) on 16 vCPUs (Intel Xeon), summing to 6.0 min.", "BoltzTraP2, band interpolation and Boltzmann transport, 3 runs (21 atoms, 5 bands): from 3 s (35 irreducible k-points) to 4 s (90 irreducible k-points) on 4 vCPUs (AMD EPYC), summing to 10 s.", "Together these used 96 vCPU-minutes."]}}